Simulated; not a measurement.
{"formula": "Ag5Au", "space_group": "P-62m", "property": "relaxed structure and formation energy", "method": {"name": "r²SCAN", "program": "dft", "known_error": "On alloys and other crystals with few anions or none in our tests, it missed measured formation enthalpies by 0.05 eV per atom and volumes by 1.5% on average. Its competing phases and elements may have used any of our builds. Put on one zero, their energies agreed within 0.13 meV per atom in nine of ten, but about one magnetic run in fifty ended in another state."}, "notes": ["A learned potential took the relaxation's first steps, and DFT finished it. No distortion of lower symmetry was looked for, except any that an order of spins or orbitals brings, so the crystal may be unstable against one.", "The values with spin–orbit coupling rest on a further run, with no atom moved. All the others leave it out.", "The hull is built from a list of measured and predicted phases of these elements, in the same method. Most of those were relaxed by a learned potential and then loosely by DFT, which in a few left the potential's cell as it was.", "In our tests the cohesive energies of 22 transition metals missed by 0.4 eV per atom on average, and a compound carries its elements' errors in proportion.", "The states at the Fermi level are averaged over about 0.1 eV.", "A label such as Ag1 counts that element's sites, in the structure's order.", "The formation energy is relative to fcc Ag and fcc Au."], "values": {"formation_energy_eV_per_atom": -0.035, "energy_above_hull_meV_per_atom": 7, "cohesive_energy_eV_per_atom": 3.0, "band_gap_eV": 0.0, "states_at_fermi_level_per_eV_per_atom": 0.27, "unenhanced_sommerfeld_coefficient_mJ_per_K2_per_mol_of_atoms": 0.63, "density_g_per_cm3": 11.74, "volume_Å3_per_atom": 17.35, "magnetic_order": "none", "formation_energy_with_spin_orbit_eV_per_atom": -0.034, "band_gap_with_spin_orbit_eV": 0.0, "states_at_fermi_level_with_spin_orbit_per_eV_per_atom": 0.27, "dimensions_of_bonding": 3, "is_polar": false, "nearest_neighbours_Å": {"Ag–Ag": 2.89, "Ag–Au": 2.9}, "neighbours": {"Ag1": "9 Ag (3 at 2.90 and 6 at 2.92 Å) and 3 Au at 2.90 Å [anticuboctahedron]", "Ag2": "10 Ag (2 at 2.89, 4 at 2.90 and 4 at 2.92 Å) and 2 Au at 2.91 Å [anticuboctahedron]", "Au": "12 Ag (6 at 2.90 and 6 at 2.91 Å) [anticuboctahedron]"}, "lowest_mixture_of_other_formulas": [{"formula": "Ag8Au", "space_group": "I4/mmm", "share_of_atoms": 0.6, "formation_energy_eV_per_atom": -0.03, "structure_is_from": "Alexandria"}, {"formula": "Ag3Au", "space_group": "Pm-3m", "share_of_atoms": 0.4, "formation_energy_eV_per_atom": -0.059, "structure_is_from": "the Materials Project"}], "energy_above_that_mixture_meV_per_atom": 7}, "structure": {"cell": {"a": 5.016, "c": 4.779}, "sites": [["Ag", "2c", "1/3", "2/3", 0], ["Ag", "3g", 0.3322, 0, 0.5], ["Au", "1a", 0, 0, 0]], "relaxed_in": "r²SCAN", "before_relaxation": {"source": "a calculated one from the Alexandria database", "space_group": "P-62m", "cell": {"a": 5.071, "c": 4.844}, "sites": [["Ag", "2c", "1/3", "2/3", 0], ["Ag", "3g", 0.3326, 0, 0.5], ["Au", "1a", 0, 0, 0]]}}, "notes_on_the_results": {"notes": ["Another structure of this formula, one from Alexandria in space group Cmmm, lies 3 meV per atom below the crystal, which counts as a tie, and has nearly the same volume.", "No lower state came from starting with parallel spins."]}, "run_times": {"relaxation_and_ground_state": ["The learned potential PET-MAD, first guess at the structure, which DFT may not use (6 atoms): 18 s on 4 vCPUs (AMD EPYC).", "r²SCAN single point, 5 runs (6 atoms): from 8 s (392 k-points, light settings) to 15 s (1,100 k-points) on 4 vCPUs (AMD EPYC), summing to 56 s.", "r²SCAN relaxation (6 atoms, 8×8×8 k-mesh, 6 steps): 15 s on 4 vCPUs (AMD EPYC).", "r²SCAN relaxation (6 atoms, 1,100 k-points, 4 steps): 12 s on 16 vCPUs (Intel Xeon).", "r²SCAN single point with band energies (6 atoms, 8×8×8 k-mesh, bands at 188 k-points): 22 s on 4 vCPUs (AMD EPYC).", "r²SCAN single point with density of states (6 atoms, 6×6×6 k-mesh, 12×12×12 k-mesh for the density of states): 14 s on 4 vCPUs (AMD EPYC).", "r²SCAN+SOC single point with density of states (6 atoms, 6×6×6 k-mesh, 12×12×12 k-mesh for the density of states): 18 s on 16 vCPUs (AMD EPYC).", "Together these used 16 vCPU-minutes."]}}